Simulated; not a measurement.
{"formula": "MoS2", "space_group": "P6_3/mmc", "property": "electronic permittivity and Born charges", "method": {"name": "HSE06 perturbation theory, with the ions held, on the structure from r²SCAN+rVV10", "program": "dft", "known_error": "In our tests of HSE06 on 19 crystals without moments, the electronic permittivity was typically 2% from the measured one, and at worst 35% too low."}, "notes": ["The indices and the reflectance, at normal incidence, hold well below the gap and above the vibrations, and the polarisability is by Clausius and Mossotti's relation. A single permittivity is a mean over directions, and the single index and the reflectance follow from the mean electronic permittivity. The principal indices are listed lowest first, and the birefringence is their spread.", "Tensors have x along a and y in the plane of a and b, and a Born tensor is that of the atom at its site's listed position, with a row for each direction of the field.", "The structure's stability wasn't tested in HSE06."], "caution": "Some of these results are doubtful; see the notes after them.", "values": {"electronic_permittivity": 11.3, "refractive_index": 3.36, "principal_refractive_indices": [2.297, 3.779, 3.779], "birefringence": 1.483, "reflectance_below_the_gap": 0.293, "electronic_polarisability_Å3_per_formula_unit": 10.1, "electronic_permittivity_tensor": [[14.3, 0, 0], [0, 14.3, 0], [0, 0, 5.27]], "born_charges_e": [{"site": "Mo", "mean": -0.78, "tensor": [[-0.98, 0, 0], [0, -0.98, 0], [0, 0, -0.38]]}, {"site": "S", "mean": 0.39, "tensor": [[0.49, 0, 0], [0, 0.49, 0], [0, 0, 0.19]]}]}, "measured": ["Measured: electronic permittivity 15.2 (single crystal, in the basal plane, oscillator fit to polarized infrared reflectance).", "Measured: electronic permittivity 6.25 (2H, single crystal, along c, 298 K, infrared reflectance).", "Measured: electronic permittivity 6.2 (single crystal, along c, oscillator fit to polarized infrared reflectance).", "Measured: refractive index 4.7 (hexagonal, at 589 nm, single value for anisotropic crystal).", "Measured: size of the birefringence 2.3 (single crystal).", "Measured: size of the birefringence 1.34 (layered, uniaxial, at 1550 nm, optically negative, spectroscopic ellipsometry)."], "structure": {"cell": {"a": 3.176, "c": 12.515}, "sites": [["Mo", "2b", 0, 0, 0.25], ["S", "4f", "1/3", "2/3", 0.1258]], "relaxed_in": "r²SCAN+rVV10", "starting_structure": "a calculated one from the Materials Project"}, "ground_state": {"method": "r²SCAN+rVV10", "program": "dft", "energy_above_hull_meV_per_atom": 5, "magnetic_order": "none"}, "notes_on_the_results": {"notes": ["Where the gap without exact exchange is narrow or closed, as it is here, HSE06's electronic permittivity can be far off.", "The remaining notes are on the crystal's structure and ground state.", "The crystal lies 5 meV per atom above another structure of this formula, a measured one (COD 1531960) in space group P6_3/mmc too but with its atoms arranged differently.", "At its size, the gap in r²SCAN+rVV10 is typically 20 to 40% too narrow, by our tests, and can be under half the real one."]}, "run_times": {"this_property": ["HSE06 single point (6 atoms, 72 k-points): 10 s on 16 vCPUs (Intel Xeon).", "HSE06 DFPT permittivity and Born charges with their ground state (6 atoms, 72 k-points, 576-point k-mesh for the field's response in a reduced basis, 16-point k-mesh for the exact exchange in that response): 8.1 min on 16 vCPUs (Intel Xeon).", "Together these used 2.2 vCPU-hours."]}}